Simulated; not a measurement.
{"formula": "Ba7In2Se6F8", "space_group": "C2/m", "property": "band gap", "method": {"name": "HSE06, without phonons or spin–orbit coupling, but for the values that name the coupling", "program": "dft", "known_error": "In our tests on 150 semiconductors to which it gave 1 to 4 eV, HSE06 missed the measured gap by 0.3 eV on average, and was up to about 1 eV too narrow in ionic ones."}, "values": {"band_gap_eV": 2.17, "gap_type": "direct", "valence_top_at": "Γ", "conduction_bottom_at": "Γ", "least_direct_gap_eV": 2.17, "band_gap_with_spin_orbit_eV": 2.13}, "structure": {"cell": {"a": 24.162, "b": 4.412, "c": 10.941, "beta": 106.85}, "sites": [["Ba", "2a", 0, 0, 0], ["Ba", "4i", 0.1721, 0, 0.24], ["Ba", "4i", 0.3654, 0, 0.0988], ["Ba", "4i", 0.4578, 0, 0.6457], ["In", "4i", 0.1716, 0, 0.624], ["Se", "4i", 0.0674, 0, 0.6336], ["Se", "4i", 0.2383, 0, 0.8496], ["Se", "4i", 0.3113, 0, 0.4994], ["F", "4i", 0.064, 0, 0.2604], ["F", "4i", 0.113, 0, 0.9968], ["F", "4i", 0.3835, 0, 0.836], ["F", "4i", 0.4766, 0, 0.1203]], "relaxed_in": "r²SCAN", "starting_structure": "a measured one from the Crystallography Open Database"}, "ground_state": {"method": "r²SCAN", "program": "dft", "energy_above_hull_meV_per_atom": 0, "band_gap_eV": 1.7, "magnetic_order": "none"}, "notes_on_the_results": {"notes": ["The gap with spin–orbit coupling is HSE06's, less the 0.04 eV that the coupling takes from the gap in r²SCAN on this structure."]}, "run_times": {"this_property": ["HSE06 single point with band energies (23 atoms, 25 k-points, bands at 1 k-point): 41 s on 32 vCPUs (AMD EPYC).", "r²SCAN+SOC single point with band energies (23 atoms, 25 k-points, with a search for the band edges over many further k-points): 41 s on 16 vCPUs (AMD EPYC).", "Together these used 33 vCPU-minutes.", "Of these, the runs added for a study of the band edges with spin–orbit coupling (methods run: r²SCAN+SOC) used 11 vCPU-minutes.", "A calculation may also rest on runs that weren't added for it."]}}